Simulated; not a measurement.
{"material": "amorphous SiO₂/largely crystalline HfO₂ with an oxide layer of 75% Sr and 25% Ge", "family": "dipole layers between amorphous silica and largely crystalline hafnia", "design": {"dopant": "Ge", "codopant": "Sr", "share": 75}, "added_cations_1e14_per_cm2": {"Ge": 1.81, "Sr": 5.44}, "method": "Learned potentials made this structure. NEP89 quenched the two films, and PET-MAD relaxed them, and then, with every mass set to 25 u, melted the middle of the stack at 5000 K, held it at 3200 K for 4.5 ps, cooled it to 1400 K in 9 ps and then to 100 K, and relaxed it. r²SCAN at 500 eV (PAW, Γ point, dipole correction) then relaxed it for up to 12 steps, towards 0.12 eV/Å. Atoms tagged 0 stayed where the potentials put them, and those tagged 2 moved as one body. The undoped stacks' and crystalline oxides' values were calculated beforehand in the DFT code, with the same PAW files. A threshold shift is the vacuum step of a blank, which is the same stack with a layer of HfO₂, less this stack's.", "check_against_measurements": "This method missed its check: for six elements, differences between mean shifts were 0.32 V off, where 0.25 was allowed and predicting no change gives 0.44. That supports a large change's direction, and not its size. The other quantities are unchecked. No measured shift was compared for Ge. Measured with Sr alone, in other stacks: the most negative of five caps of unknown dose (Kirsch et al., Applied Physics Letters, 2008), whose shifts were 0.25 to 0.6 V in size (Sivasubramani et al., VLSI Symposium 2007).", "limits": "There is no silicon channel, gate metal or fixed charge, and the layer was put at the interface by hand. The potentials have no explicit long-range electrostatics. PET-MAD's energies favour large dipoles more than r²SCAN's do, so it probably exaggerates differences between layers. The slab's free faces can set its gap. The melt's height is fixed by an assumed volume for each oxide, which the added thickness mostly repeats.", "note": "This is one small glass. Its step scatters from glass to glass by 0.6 to 1.2 V, depending on the layer, so only the mean of many is a prediction. A state's shares are as the DFT code divides it among the atoms, and another division would give other shares.", "zero_of_the_shifts": "The blank only adds HfO₂ to HfO₂, which should shift nothing, yet its vacuum step lies 0.26 ± 0.05 V from that of the stack with no layer, for an unknown cause. So the zero of these shifts is unsure by about that much, and those from the blank were mostly more negative than the measured ones.", "threshold_shift_of_all_cells_V": {"mean": -0.923, "standard_error": 0.083, "cells": 128, "mean_from_the_stack_with_no_layer": -0.659}, "r2SCAN": {"vacuum_step_hafnia_less_silica_eV": -1.383, "slab_gap_eV": 3.322, "highest_filled_state_shares": {"O": 0.95, "Si": 0.01, "Hf": 0.0, "Sr": 0.02, "Ge": 0.01}, "lowest_empty_state_shares": {"O": 0.39, "Si": 0.0, "Hf": 0.61, "Sr": 0.0, "Ge": 0.0}, "threshold_shift_V": 0.0, "largest_force_left_eV_per_angstrom": 0.192, "dopants": {"Ge": {"effective_coordination_number": 4.38, "oxygen_bond_angstrom": 1.809, "share_of_its_oxygens_on_Si": 0.6, "share_of_its_oxygens_on_Hf": 0.4}, "Sr": {"effective_coordination_number": 5.16, "oxygen_bond_angstrom": 2.544, "share_of_its_oxygens_on_Si": 0.69, "share_of_its_oxygens_on_Hf": 0.42}}, "Si_O_Si_bridges": 41, "oxygens_on_one_Si": 15, "O_O_bonds": 0}, "structure_from_the_learned_potentials": {"cell_angstrom": [10.5, 10.5, 29.0], "elements": "O O O O O O O O Si O Si O O O Si O Si O O Si O Si O O Si Si Si O O O Si O O O Si O Si O O O Si O O O O O O O O Si Si Si Si O Si O O O O Si O O Si O Si O Si O O O Si Si Hf O O Hf Hf O O O O Hf O O O O O Hf O Hf O O O O Hf O O Hf O Hf O Hf O O O O O O Hf O O O O Hf Hf Hf O Hf O O Hf O O O Hf O Hf O O O Hf Hf O O Hf O Hf O O O Hf O Hf O Sr Ge Sr O O O Sr Sr O Sr O Sr Ge O O O O O", "tags": "001010101101101100101000000111100101010101101000101000101111001110101011212122221212212111121121211212122211222212112122112122122122112111121211111111111111111111", "positions_angstrom": [[5.346, 7.885, 5.467], [6.791, 5.822, 5.868], [8.487, 10.241, 10.254], [0.037, 2.566, 6.683], [7.463, 6.143, 15.44], [3.437, 4.273, 8.102], [7.839, 4.985, 12.151], [1.665, 0.792, 5.714], [6.501, 8.346, 13.5], [6.338, 3.026, 11.032], [1.586, 2.216, 6.477], [7.21, 5.129, 9.731], [1.923, 9.082, 11.269], [2.336, 8.826, 7.213], [7.119, 10.252, 9.328], [1.686, 3.478, 9.822], [7.77, 0.373, 6.315], [4.191, 5.452, 5.843], [7.298, 3.937, 14.327], [1.474, 7.513, 7.69], [5.242, 5.373, 11.492], [8.383, 5.905, 6.137], [7.542, 0.557, 7.911], [5.347, 9.317, 7.663], [9.937, 8.491, 5.927], [5.214, 8.133, 8.778], [2.143, 9.734, 5.852], [8.831, 0.846, 12.709], [4.874, 8.301, 13.082], [4.049, 8.279, 9.836], [1.074, 9.642, 12.546], [5.153, 6.782, 7.862], [8.458, 3.424, 8.002], [0.942, 0.752, 12.443], [2.932, 2.97, 8.917], [4.685, 1.484, 12.329], [5.375, 6.476, 6.265], [6.861, 9.085, 14.838], [8.534, 5.994, 7.762], [3.058, 6.79, 11.723], [9.028, 3.075, 6.504], [7.455, 8.975, 12.3], [9.876, 4.834, 9.737], [8.937, 9.77, 6.016], [0.776, 5.06, 11.831], [9.098, 7.178, 5.39], [3.725, 9.862, 5.411], [1.899, 6.135, 6.91], [5.993, 0.606, 10.094], [8.52, 4.809, 8.872], [3.91, 5.586, 15.739], [2.922, 4.879, 6.671], [5.168, 9.394, 6.034], [10.449, 7.977, 7.381], [8.636, 9.985, 11.84], [0.84, 8.941, 5.148], [6.668, 8.626, 9.437], [9.994, 9.091, 12.198], [6.591, 6.696, 13.33], [10.211, 1.818, 12.644], [6.382, 10.398, 5.602], [2.355, 1.893, 7.863], [2.668, 7.834, 10.559], [4.09, 2.334, 9.807], [6.634, 4.594, 11.164], [8.192, 1.866, 5.807], [5.22, 1.821, 10.882], [2.261, 3.598, 5.879], [1.693, 7.314, 9.317], [8.988, 4.465, 5.652], [0.45, 3.99, 10.716], [7.762, 5.47, 13.875], [3.892, 2.401, 23.427], [4.764, 1.012, 16.11], [2.603, 4.154, 23.797], [5.249, 7.729, 18.109], [1.226, 4.153, 22.327], [0.104, 9.404, 22.031], [7.884, 5.896, 21.837], [7.879, 9.398, 21.836], [5.018, 4.455, 16.23], [3.889, 9.401, 23.428], [6.866, 4.118, 20.123], [5.357, 5.902, 22.029], [5.043, 7.651, 23.848], [1.626, 6.048, 18.248], [2.63, 9.402, 21.845], [5.711, 4.062, 18.024], [7.723, 4.608, 17.849], [0.531, 4.233, 18.119], [9.805, 0.494, 16.557], [7.848, 7.65, 23.789], [6.654, 0.684, 20.241], [9.27, 6.187, 13.776], [1.226, 7.654, 22.329], [1.034, 9.349, 18.271], [2.598, 0.652, 23.799], [2.702, 9.426, 19.552], [1.506, 7.635, 20.246], [3.894, 5.901, 23.425], [9.655, 7.253, 16.896], [6.478, 4.153, 22.322], [1.402, 0.672, 20.148], [10.289, 7.654, 23.852], [5.045, 4.152, 23.85], [2.6, 7.654, 23.801], [4.341, 2.738, 18.63], [1.85, 4.153, 20.064], [9.137, 9.401, 23.42], [2.634, 5.905, 21.844], [0.107, 2.404, 22.031], [5.353, 9.404, 22.032], [3.882, 9.393, 17.752], [9.139, 2.402, 23.421], [5.149, 0.696, 17.964], [0.106, 0.797, 18.263], [5.04, 0.653, 23.852], [2.726, 2.247, 19.715], [7.847, 0.654, 23.785], [10.287, 0.652, 23.849], [0.164, 7.488, 18.629], [6.782, 2.133, 17.969], [7.85, 4.155, 23.798], [6.568, 7.624, 20.231], [6.47, 0.653, 22.32], [7.881, 2.41, 21.837], [7.66, 9.384, 19.736], [0.11, 5.904, 22.036], [10.292, 4.151, 23.851], [3.893, 0.546, 19.674], [1.224, 0.653, 22.327], [9.139, 5.9, 23.423], [9.019, 0.375, 19.423], [9.079, 7.919, 19.725], [6.473, 7.653, 22.319], [4.672, 5.609, 18.822], [2.907, 6.039, 19.774], [4.356, 7.053, 16.373], [1.545, 2.358, 18.038], [2.632, 2.399, 21.845], [7.866, 5.996, 19.65], [5.354, 2.404, 22.032], [7.911, 2.24, 19.647], [9.795, 5.535, 19.193], [9.386, 8.938, 15.156], [4.582, 6.534, 12.648], [8.66, 2.522, 15.732], [9.669, 2.741, 18.761], [3.947, 7.81, 19.711], [9.918, 4.618, 16.493], [5.133, 2.797, 14.244], [3.758, 9.42, 15.157], [4.044, 5.612, 14.061], [0.81, 4.917, 14.23], [6.402, 9.518, 18.155], [9.487, 6.688, 11.449], [8.474, 5.877, 16.769], [1.47, 9.132, 14.0], [10.321, 2.677, 13.97], [2.452, 5.011, 16.003], [7.163, 6.913, 17.944], [10.147, 2.689, 11.275]]}, "structure_after_r2SCAN": {"cell_angstrom": [10.5, 10.5, 29.0], "elements": "O O O O O O O O Si O Si O O O Si O Si O O Si O Si O O Si Si Si O O O Si O O O Si O Si O O O Si O O O O O O O O Si Si Si Si O Si O O O O Si O O Si O Si O Si O O O Si Si Hf O O Hf Hf O O O O Hf O O O O O Hf O Hf O O O O Hf O O Hf O Hf O Hf O O O O O O Hf O O O O Hf Hf Hf O Hf O O Hf O O O Hf O Hf O O O Hf Hf O O Hf O Hf O O O Hf O Hf O Sr Ge Sr O O O Sr Sr O Sr O Sr Ge O O O O O", "tags": "001010101101101100101000000111100101010101101000101000101111001110101011212122221212212111121121211212122211222212112122112122122122112111121211111111111111111111", "positions_angstrom": [[5.346, 7.885, 5.467], [6.791, 5.822, 5.868], [8.461, 10.3, 10.288], [0.037, 2.566, 6.683], [7.733, 6.55, 15.251], [3.437, 4.273, 8.102], [7.817, 5.206, 12.029], [1.665, 0.792, 5.714], [6.39, 8.45, 13.479], [6.22, 3.123, 11.275], [1.586, 2.216, 6.477], [7.135, 5.015, 9.647], [1.904, 9.198, 11.14], [2.336, 8.826, 7.213], [7.102, 10.304, 9.345], [1.652, 3.451, 9.774], [7.77, 0.373, 6.315], [4.191, 5.452, 5.843], [7.469, 4.215, 14.294], [1.474, 7.513, 7.69], [5.196, 5.512, 11.43], [8.383, 5.905, 6.137], [7.542, 0.557, 7.911], [5.347, 9.317, 7.663], [9.937, 8.491, 5.927], [5.214, 8.133, 8.778], [2.143, 9.734, 5.852], [8.897, 0.961, 12.75], [4.825, 8.408, 12.9], [4.03, 8.278, 9.808], [1.128, 9.773, 12.46], [5.153, 6.782, 7.862], [8.458, 3.424, 8.002], [0.986, 0.884, 12.34], [2.932, 2.97, 8.917], [4.661, 1.401, 12.373], [5.375, 6.476, 6.265], [6.487, 9.198, 14.859], [8.534, 5.994, 7.762], [2.955, 6.874, 11.717], [9.028, 3.075, 6.504], [7.518, 9.14, 12.481], [9.883, 4.887, 9.692], [8.937, 9.77, 6.016], [0.84, 5.121, 11.704], [9.098, 7.178, 5.39], [3.725, 9.862, 5.411], [1.899, 6.135, 6.91], [6.019, 0.722, 10.098], [8.52, 4.809, 8.872], [3.947, 5.718, 15.692], [2.922, 4.879, 6.671], [5.168, 9.394, 6.034], [10.449, 7.977, 7.381], [8.668, 10.104, 11.871], [0.84, 8.941, 5.148], [6.638, 8.678, 9.48], [10.036, 9.223, 12.169], [6.532, 6.818, 13.298], [10.271, 1.949, 12.612], [6.382, 10.398, 5.602], [2.355, 1.893, 7.863], [2.633, 7.897, 10.521], [4.075, 2.388, 9.865], [6.583, 4.695, 11.143], [8.192, 1.866, 5.807], [5.184, 1.85, 10.949], [2.261, 3.598, 5.879], [1.652, 7.326, 9.314], [8.988, 4.465, 5.652], [0.444, 4.024, 10.651], [7.87, 5.714, 13.742], [4.22, 2.743, 23.152], [5.029, 1.376, 15.951], [2.931, 4.496, 23.522], [5.541, 8.04, 17.81], [1.555, 4.495, 22.052], [0.433, 9.745, 21.755], [8.212, 6.238, 21.561], [8.207, 9.74, 21.561], [5.149, 4.659, 16.05], [4.217, 9.743, 23.152], [7.218, 4.449, 19.861], [5.686, 6.244, 21.754], [5.371, 7.993, 23.573], [1.983, 6.474, 17.979], [2.959, 9.743, 21.569], [6.026, 4.374, 17.799], [8.018, 4.921, 17.566], [1.025, 4.61, 17.685], [9.976, 0.732, 16.356], [8.177, 7.992, 23.513], [6.973, 1.027, 19.954], [9.396, 6.347, 13.525], [1.554, 7.996, 22.054], [1.371, 9.697, 17.99], [2.926, 0.993, 23.523], [3.014, 9.748, 19.278], [1.825, 7.989, 19.982], [4.223, 6.243, 23.15], [9.954, 7.624, 16.622], [6.806, 4.494, 22.047], [1.707, 1.008, 19.886], [10.617, 7.996, 23.577], [5.373, 4.494, 23.574], [2.929, 7.996, 23.525], [4.708, 3.051, 18.476], [2.175, 4.5, 19.738], [9.465, 9.743, 23.144], [2.962, 6.247, 21.568], [0.435, 2.745, 21.756], [5.681, 9.745, 21.757], [4.217, 9.704, 17.498], [9.467, 2.744, 23.145], [5.487, 1.01, 17.775], [0.408, 1.123, 17.981], [5.369, 0.994, 23.576], [3.025, 2.576, 19.436], [8.176, 0.996, 23.51], [10.616, 0.994, 23.574], [0.485, 7.846, 18.339], [7.122, 2.455, 17.715], [8.178, 4.496, 23.522], [6.903, 7.965, 19.967], [6.798, 0.995, 22.044], [8.209, 2.752, 21.561], [7.988, 9.714, 19.471], [0.438, 6.246, 21.761], [10.62, 4.492, 23.576], [4.188, 0.861, 19.425], [1.552, 0.995, 22.052], [9.467, 6.242, 23.147], [9.362, 0.721, 19.206], [9.411, 8.258, 19.459], [6.801, 7.995, 22.044], [5.01, 5.917, 18.608], [3.236, 6.39, 19.515], [4.381, 7.194, 16.266], [1.896, 2.641, 17.738], [2.961, 2.741, 21.57], [8.232, 6.33, 19.383], [5.683, 2.745, 21.756], [8.287, 2.573, 19.366], [10.14, 5.89, 18.817], [9.266, 9.251, 15.016], [4.503, 6.648, 12.59], [8.888, 2.9, 15.735], [9.988, 3.057, 18.346], [4.282, 8.145, 19.439], [10.209, 5.004, 16.209], [5.381, 2.956, 14.095], [3.889, 9.826, 14.951], [3.877, 5.757, 14.009], [0.987, 5.168, 14.034], [6.741, 9.833, 17.887], [9.648, 6.834, 11.287], [8.794, 6.218, 16.539], [1.591, 9.273, 13.884], [10.484, 2.865, 13.882], [2.534, 4.987, 16.088], [7.493, 7.245, 17.704], [10.082, 2.773, 11.224]]}, "run_times": ["melt and quench of 2 cells with the learned potential PET-MAD, 64 runs (162 atoms): 2,434 to 6,188 s each on 4 vCPUs (AMD EPYC, Intel Xeon).", "r²SCAN relaxation, 128 runs (162 atoms): 106 to 1,242 s each on 16 vCPUs (AMD EPYC, Intel Xeon).", "HSE06 single point, 4 runs (162 atoms): 413 to 866 s each on 16 vCPUs (AMD EPYC, Intel Xeon)."]}